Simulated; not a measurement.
{"formula": "Fe2RhIr3", "space_group": "Cmcm", "property": "plasma frequency and Fermi velocity", "method": {"name": "r²SCAN", "program": "The DFT code and BoltzTraP2 26.3.1", "known_error": "In our tests on 28 metals, its plasma frequencies missed the measured ones by 13% in the median and were mostly too high, most of all in the magnets Fe and FeSn, at 1.7 and 2.6 times the measured."}, "notes": ["BoltzTraP2 interpolated the bands from 4062 irreducible k-points. The sums over the Fermi surface are at 300 K, without spin–orbit coupling. The plasma frequency is Drude's, unscreened. All electrons are taken to have one mean free path λ, which isn't calculated. Correlations that make electrons heavier are left out.", "These are the figures of the magnetic order that is given, and can change much with that order.", "The remaining notes are on the crystal's structure and ground state.", "r²SCAN puts the magnetic metals Cr, Fe and Co too low in energy beside many of their compounds, so one that has been made can seem unstable, most of all where that element is among its competing phases.", "r²SCAN can give a metal moments that are too large, or that the real one lacks, and can choose the wrong order."], "structure": {"cell": {"a": 8.104, "b": 4.662, "c": 8.624}, "sites": [["Fe", "8g", 0.1667, 0.1668, 0.25], ["Rh", "4c", 0, 0.6668, 0.25], ["Ir", "4a", 0, 0, 0], ["Ir", "8e", 0.3307, 0, 0]], "relaxed_in": "r²SCAN", "starting_structure": "a calculated one from the Alexandria database"}, "values": {"plasma_frequency_eV": 3.54, "rms_fermi_velocity_1e5_m_per_s": 3.28, "resistivity_times_mean_free_path_1e-16_ohm_m2": 14.4, "lowest_plasma_frequency_eV": 3.1, "highest_plasma_frequency_eV": 3.74, "resistivity_times_mean_free_path_along_best_axis_1e-16_ohm_m2": 14.0, "resistivity_times_mean_free_path_along_worst_axis_1e-16_ohm_m2": 15.2}, "ground_state": {"method": "r²SCAN", "program": "dft", "energy_above_hull_meV_per_atom": 38, "magnetic_order": "antiferromagnetic"}, "notes_on_the_results": {"notes": ["The plasma frequency is 3.74 eV along a, 3.74 along b and 3.10 along c, with a root mean square of 3.54. On their own k-mesh, these sums have 0.60 states per eV and atom at the Fermi level.", "The resistivity times λ is 14.0 × 10⁻¹⁶ Ω m² along b, 14.2 along a and 15.2 along c, with a harmonic mean of 14.4."]}, "run_times": {"this_property": ["r²SCAN single point with band energies, 21 runs (12 atoms, 540 k-points, spin-polarised): from 37 s (bands at 93 k-points) to 3.2 min (bands at 320 k-points) on 16 vCPUs, summing to 36 min.", "BoltzTraP2, band interpolation and Boltzmann transport, 4 runs (12 atoms): from 6 s (18 bands, 93 irreducible k-points) to 17 s (20 bands, 1,477 irreducible k-points) on 4 vCPUs (AMD EPYC), summing to 40 s.", "BoltzTraP2, band interpolation and Boltzmann transport (12 atoms, 20 bands, 4,062 irreducible k-points): 63 s on 32 vCPUs (AMD EPYC).", "Together these used 10 vCPU-hours."]}}